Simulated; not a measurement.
{"formula": "Cu5O2(PO4)2", "space_group": "P-1", "property": "magnetic ordering temperature, exchange couplings and magnons", "method": {"name": "r²SCAN fit to collinear orders' energies, with a classical Monte Carlo", "program": "The DFT code and UppASD 6.0.2", "known_error": "On insulators in our tests, it came within a quarter of the measured ordering temperature for 8 of 17, and was mostly too high."}, "notes": ["The couplings are from the energies of collinear orders, with the relaxed crystal held. 27 runs were made, in cells of up to 34 atoms. The k-meshes have 24 to 60 points.", "The Curie–Weiss temperature is much rougher than an ordering temperature, and can have the wrong sign where couplings compete.", "With the same couplings, quantum spins S would have mean-field and Curie–Weiss temperatures (S + 1)/S times as large as these classical ones.", "An element's sites are numbered as they come in the structure.", "The remaining notes are on the crystal's structure and ground state.", "r²SCAN can choose the wrong magnetic order, or give one to a crystal that really has none."], "caution": "Some of these results are doubtful; see the notes after them.", "structure": {"cell": {"a": 5.242, "b": 5.263, "c": 7.628, "alpha": 82.73, "beta": 89.67, "gamma": 68.25}, "sites": [["Cu", "1a", 0, 0, 0], ["Cu", "2i", 0.1182, 0.7497, 0.6381], ["Cu", "2i", 0.2845, 0.3824, 0.0545], ["P", "2i", 0.4505, 0.844, 0.2893], ["O", "2i", 0.0475, 0.6829, 0.8848], ["O", "2i", 0.1889, 0.8989, 0.3988], ["O", "2i", 0.3032, 0.3765, 0.6112], ["O", "2i", 0.3782, 0.7524, 0.1128], ["O", "2i", 0.4929, 0.8901, 0.7599]], "relaxed_in": "r²SCAN", "starting_structure": "a measured one from the Crystallography Open Database"}, "values": {"neel_temperature_K": null}, "ground_state": {"method": "r²SCAN", "program": "dft", "energy_above_hull_meV_per_atom": 6, "magnetic_order": "antiferromagnetic"}, "notes_on_the_results": {"notes": ["The fit is too poor for any of the figures below to be given as a value. Such a misfit comes from couplings of more than two spins, from orbitals that are filled differently in different orders, or from longer couplings than could be fitted.", "They are fitted to E = −Σ J e·e over pairs of unit vectors, so a positive J favours parallel spins. There are 7 couplings, out to 3.3 Å, which take in those of longer bonds. Of the couplings, 4 are too small to tell from none, and taken as none. The fit misses the energies by 6.3 meV per spin, where those energies span 33 meV per spin. The spins are Cu1 1.0, Cu2 1.0 and Cu3 1.0 μB, by the orders' net moments.", "The chief couplings in meV, each with the first atom's number of such neighbours and how their spins lie: Cu2–Cu2 −22.5 (1 at 3.02 Å, opposed); Cu1–Cu2 −9.3 (2 at 3.17 Å, opposed); Cu2–Cu3 −8.0 (1 at 3.32 Å, opposed).", "All of one atom's couplings add up to: Cu1 +18.7, Cu2 +39.9, Cu3 +8.03 meV. In such a sum each counts as positive where it favours this order. In the model, parallel spins lie 23 meV per spin above this order, with the structure held.", "In the model this order is stable against every small turn, so no spiral, canting or other order lies lower.", "In a classical Monte Carlo (UppASD) it orders at 4.4 K, against 118 K in mean field. Its couplings of over a twentieth of the strongest join the spins only into chains. The Monte Carlo's figure then rests on what little holds the order together, and on the shape of the sample that was simulated, so it isn't given as a value. Whether and where the real crystal orders would also depend on quantum fluctuations and on the anisotropy, which is left out. The Curie–Weiss temperature is −89 K.", "Magnons, by UppASD's linear spin-wave theory without anisotropy: their band is 65 meV wide, and long waves travel at 8.1 km/s in the fastest direction. The long waves' speed in the slowest direction couldn't be settled.", "The remaining notes are on the crystal's structure and ground state.", "Without a U, the gap in r²SCAN of a compound with moments on an open d shell can be several times too narrow."]}, "run_times": {"this_property": ["r²SCAN single point, 27 runs (spin-polarised): from 14 s (17 atoms, 60 k-points) to 55 s (34 atoms, 24 k-points) on 16 vCPUs, summing to 12 min.", "UppASD, classical Heisenberg Monte Carlo temperature scan with the model's ground state and spin waves (10 spins and 10 couplings per cell, supercells of some thousands of spins): 24 s on 16 vCPUs (Intel Xeon).", "Together these used 3.4 vCPU-hours."]}}